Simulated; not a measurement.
{"formula": "Sr2Ag4BiSb3", "space_group": "P-4m2", "property": "band gap", "method": {"name": "HSE06, without phonons or spin–orbit coupling, but for the values that name the coupling", "program": "dft", "known_error": "In our tests HSE06 closed several narrow gaps, of up to 0.3 eV, and an optical one of 0.75 eV. A zero can also be false where the real crystal has a lower symmetry."}, "structure": {"cell": {"a": 4.669, "c": 12.035}, "sites": [["Sr", "2g", 0, 0.5, 0.2319], ["Ag", "1a", 0, 0, 0], ["Ag", "1b", 0.5, 0.5, 0], ["Ag", "2g", 0, 0.5, 0.6443], ["Bi", "1c", 0.5, 0.5, 0.5], ["Sb", "1d", 0, 0, 0.5], ["Sb", "2g", 0, 0.5, 0.8655]], "relaxed_in": "r²SCAN+rVV10", "starting_structure": "a calculated one from the Alexandria database"}, "values": {"band_gap_eV": 0.0, "band_gap_with_spin_orbit_eV": 0.0}, "ground_state": {"method": "r²SCAN+rVV10", "program": "dft", "energy_above_hull_meV_per_atom": 47, "band_gap_eV": 0.0, "band_gap_with_spin_orbit_eV": 0.0, "magnetic_order": "none"}, "notes_on_the_results": {"notes": ["When HSE06 is made self-consistent with spin–orbit coupling, there is still no gap."]}, "run_times": {"this_property": ["HSE06 single point with band energies (10 atoms, 64 k-points, bands at 5 k-points): 35 s on 16 vCPUs (AMD EPYC).", "r²SCAN+SOC single point with band energies (10 atoms, 100 k-points, with a search for the band edges over many further k-points): 25 s on 16 vCPUs (AMD EPYC).", "HSE06+SOC single point with band energies (10 atoms, 64 k-points, bands at 5 k-points): 3.7 min on 32 vCPUs (AMD EPYC).", "r²SCAN single point, 2 runs (10 atoms): 8 s (32 k-points) and 25 s (324 k-points) on 4 vCPUs (AMD EPYC).", "r²SCAN single point with band energies (10 atoms, 196 k-points, bands at 101 k-points): 16 s on 16 vCPUs (AMD EPYC).", "Together these used 2.3 vCPU-hours."]}}